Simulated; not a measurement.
{"film": "borosilicate glass with four B to 15 Si", "guest": "Ga", "method": "Plane-wave PAW DFT in our DFT code, at Γ, in fixed periodic cells with one added atom of the guest. Many starts were proposed by a learned potential, and r²SCAN found every structure here, with a cutoff of 330 eV, coarse grids and a held total spin. Energies are single points at those structures, with a free spin and the program's search for lower electronic states, in r²SCAN, r²SCAN+rVV10 and PBEsol at 570 eV, and in HSE06 and DD-PBE0 at 510 eV. (The cutoffs are smooth, and the program's warnings quote their upper ends, 10% higher.) Another method may prefer another site, spin or path than r²SCAN's. DD-PBE0 is PBE0 with 1/ε∞ of exact exchange, here 0.47. A full shell with a wide gap was tested for a magnetic state only in r²SCAN. There is no spin–orbit coupling, and no thermal or zero-point term. A cell's highest filled and lowest empty Kohn–Sham levels are given where they lie at the guest, shifted for its images, which can put them outside the gap.", "cells": "The film is modelled by 5 periodic cells, with no surface, which were chosen from 12 for a low energy and a wide gap. Each was built from chosen groups, with no dangling bond, by Wooten, Winer and Weaire's bond switching on our own rough springs, at a chosen 2.12 g/cm³, so its chemistry is assumed, and a deposited film has more defects. The learned potential PET-MAD-S 1.6 then relaxed each, with or without a brief anneal, and kept whichever of 40 or more local disturbances lowered it, and r²SCAN+rVV10 relaxed it to zero stress. This record uses 2 of them.", "check_against_measurements": "We found no measured energy of solution or charge level to check these against. Ten ions' bonds in silica, two silicate glasses and As₂Se₃ were a mean of 3.7% from those in X-ray absorption, and mostly too long, which missed our mark of 3%. The measured ions have compensating charges nearby, which these lack, and six are in a glass of another composition.", "known_errors": "Cells scatter by a median 0.14 eV, and in 10 trials another seed's first search moved the stablest energy by a mean of 0.15 eV (each about 6% of a typical one), and at worst by 0.65 eV. In cells four times as large, 9 energies at charge +1 moved by a mean of 0.02 eV (about 1%), 16 at +2 by 0.10 eV (2%), and 10 at higher charges by 0.25 eV (5%), and at worst by 0.53 eV. About a tenth of charged sites have a potential that is centred away from the guest, and can be further off. VASP's r²SCAN, at the same structures, differed from 21 energies of solution by a mean of 0.04 eV (1.5%). A search twice as hard found a site over 0.1 eV lower for 16 of 81 charges, and ended that much higher for 3. Real films have rarer and deeper sites, and other defects, than a few small cells do, and their density may differ.", "film_alone": {"atoms_in_a_cell": {"Si": 30, "B": 8, "O": 72}, "density_g_per_cm3": 2.11, "r²SCAN_permittivity_at_Γ_as_a_median_of_three_cells": {"static": 3.62, "optical": 2.11}, "gap_at_Γ_eV": {"r²SCAN": 6.36, "r²SCAN+rVV10": 6.22, "PBEsol": 5.68, "HSE06": 7.48, "DD-PBE0": 10.54}}, "definitions": "An energy of solution is that of moving one atom from its own crystal (orthorhombic (α) Ga, relaxed in each semilocal method on a dense mesh), or from the vacuum, to the lowest site found in a cell. Any electrons go to or from the middle of that method's gap. A real contact sets another Fermi level, and each eV higher adds the charge × 1 eV, so a negative energy needn't mean that the metal dissolves. A charge is the whole cell's, and needn't be the guest's oxidation state. Its images are corrected by Kumagai and Oba's scheme. Charges from 0 to +3 were tried. A learned potential relaxed over 100 starts in a cell, in its voids and its bonds, and at each charge r²SCAN relaxed the lowest few and some others. The guest replaces no atom, so a slow reaction with the film could end lower. A charge has values only if r²SCAN leaves no loose electron, hole or spin in the film in at least half of the cells, though the film's own bonds may take up or give a pair of electrons. A level under 0 or over the gap lies in a band. Two of the film's atoms count as bonded up to 0.33 Å over their covalent radii's sum, unless both are Si, Ge, B or P and they share two or more N, O or C neighbours. A bond is listed as broken or made only if their distance also changes by over 0.5 Å, and a metal's contacts with metals, Si or Ge aren't listed.", "stablest_charge_at_mid-gap": {"r²SCAN": "+1", "r²SCAN+rVV10": "+1", "PBEsol": "+1", "HSE06": "+1", "DD-PBE0": "+1"}, "its_mean_energy_of_solution_eV": {"from_its_crystal": {"r²SCAN": 1.07, "r²SCAN+rVV10": 0.94, "PBEsol": 1.04}, "from_the_free_atom": {"r²SCAN": -1.77, "r²SCAN+rVV10": -2.09, "PBEsol": -2.02, "HSE06": -1.95, "DD-PBE0": -2.27}}, "references'_moments_μB": {"the_free_atom": 1.0}, "mean_charge_levels_over_the_valence_edge_eV": {"r²SCAN": {"+3/+1": -0.1, "+1/0": 4.53}, "r²SCAN+rVV10": {"+3/+1": -0.09, "+1/0": 4.52}, "PBEsol": {"+3/+1": -0.33, "+1/0": 4.31}, "HSE06": {"+3/+1": 0.69, "+1/0": 5.52}, "DD-PBE0": {"+3/+1": 2.65, "+1/0": 7.46}}, "methods_agree_on": {"the_stablest_charge": true, "the_sign_from_its_crystal": true, "the_sign_from_the_free_atom": true}, "by_charge": {"0": {"mean_from_its_crystal_eV": {"r²SCAN": 2.42, "r²SCAN+rVV10": 2.35, "PBEsol": 2.51}, "mean_from_the_free_atom_eV": {"r²SCAN": -0.42, "r²SCAN+rVV10": -0.68, "PBEsol": -0.55, "HSE06": -0.18, "DD-PBE0": -0.07}, "r²SCAN_lowest_sites": {"cell 1": {"from_its_crystal_eV": 2.48, "film's_bonds_changed": "none", "neighbours_Å": "B 2.55", "guest's_Bader_charge_e": 0.4, "cell's_moment_μB": 1.0, "guest's_Hirshfeld_moment_μB": 0.5, "highest_filled_level": {"over_the_film's_valence_edge_eV": 4.03, "share_on_the_guest": 0.49}, "lowest_empty_level": {"over_the_film's_valence_edge_eV": 5.74, "share_on_the_guest": 0.5}, "atoms_within_3.6_Å_of_the_guest_xyz": "B -2.30 -1.06 -0.33; O -2.36 -0.28 -1.50; O -1.87 2.07 -0.46; O -0.68 -2.61 1.69; O 0.40 -3.14 -0.63; O -2.09 -2.43 -0.54; O -3.16 -0.63 0.71; Si -0.96 -3.25 0.24; O -0.39 3.09 1.39; Si -2.83 1.27 -1.50"}, "cell 2": {"from_its_crystal_eV": 2.36, "film's_bonds_changed": "none", "neighbours_Å": "O 2.35, B 2.53", "guest's_Bader_charge_e": 0.36, "cell's_moment_μB": 1.0, "guest's_Hirshfeld_moment_μB": 0.53, "highest_filled_level": {"over_the_film's_valence_edge_eV": 4.01, "share_on_the_guest": 0.52}, "lowest_empty_level": {"over_the_film's_valence_edge_eV": 5.7, "share_on_the_guest": 0.53}, "atoms_within_3.6_Å_of_the_guest_xyz": "O -1.21 -1.90 0.66; B 0.06 -2.50 0.39; O 1.42 0.99 -2.66; O -0.77 -0.29 -3.18; O 0.15 -3.21 -0.80; O 0.79 -2.92 1.49"}}}, "+1": {"mean_from_its_crystal_eV": {"r²SCAN": 1.07, "r²SCAN+rVV10": 0.94, "PBEsol": 1.04}, "mean_from_the_free_atom_eV": {"r²SCAN": -1.77, "r²SCAN+rVV10": -2.09, "PBEsol": -2.02, "HSE06": -1.95, "DD-PBE0": -2.27}, "r²SCAN_lowest_sites": {"cell 1": {"from_its_crystal_eV": 1.21, "charge_correction_in_that_eV": 0.45, "film's_bonds_changed": "none", "neighbours_Å": "none (the nearest is O at 2.55)", "guest's_Bader_charge_e": 0.88, "cell's_moment_μB": 0, "lowest_empty_level": {"over_the_film's_valence_edge_eV": 4.37, "share_on_the_guest": 0.67}, "atoms_within_3.6_Å_of_the_guest_xyz": "O 1.95 0.66 1.51; O -1.22 2.31 0.80; O 0.41 -2.86 0.30; O 1.71 1.17 -2.08; O -0.77 1.43 -2.71; O 2.46 -1.85 0.91; O -3.07 0.93 -0.51; Si 2.70 -0.72 2.03; Si 0.66 0.89 -3.28; B 1.77 -2.95 0.47; Si -2.50 2.40 -0.22"}, "cell 2": {"from_its_crystal_eV": 0.93, "charge_correction_in_that_eV": 0.43, "film's_bonds_changed": "none", "neighbours_Å": "O 2.45, O 2.46", "guest's_Bader_charge_e": 0.87, "cell's_moment_μB": 0, "highest_filled_level": {"over_the_film's_valence_edge_eV": -0.7, "share_on_the_guest": 0.5}, "lowest_empty_level": {"over_the_film's_valence_edge_eV": 4.8, "share_on_the_guest": 0.62}, "atoms_within_3.6_Å_of_the_guest_xyz": "O -2.04 0.21 1.35; O 0.54 -0.98 2.20; O -2.55 0.28 -0.88; O 0.34 -2.72 0.38; B -2.96 0.55 0.39; O 2.49 1.73 0.58; O 1.62 2.08 -1.92; Si 0.97 -2.54 1.85; B 1.18 -0.22 3.17; O 1.50 1.06 2.89; B -2.15 0.14 2.74"}}}, "+2": {"mean_from_its_crystal_eV": {"r²SCAN": 4.5, "r²SCAN+rVV10": 4.28, "PBEsol": 4.51}, "mean_from_the_free_atom_eV": {"r²SCAN": 1.67, "r²SCAN+rVV10": 1.25, "PBEsol": 1.45, "HSE06": 1.36, "DD-PBE0": 0.54}, "r²SCAN_lowest_sites": {"cell 1": {"from_its_crystal_eV": 4.66, "charge_correction_in_that_eV": 1.68, "film's_bonds_changed": "none", "neighbours_Å": "O 1.97, O 2.06, O 2.09, O 2.38", "guest's_Bader_charge_e": 1.44, "cell's_moment_μB": 1.0, "guest's_Hirshfeld_moment_μB": 0.6, "highest_filled_level": {"over_the_film's_valence_edge_eV": -1.01, "share_on_the_guest": 0.54}, "lowest_empty_level": {"over_the_film's_valence_edge_eV": 0.68, "share_on_the_guest": 0.56}, "atoms_within_3.6_Å_of_the_guest_xyz": "O 1.25 0.99 -1.15; O 1.23 -1.14 1.19; O -0.44 -1.59 -1.29; O -1.00 1.96 -0.90; B -1.04 -2.45 -0.31; Si 0.45 2.46 -1.46; O 1.52 1.10 2.30; O -0.25 -3.15 0.52; Si 2.20 -0.34 2.33; Si 1.22 -2.84 1.12; O 2.89 -1.00 -1.23; Si 2.78 0.51 -1.72; O -2.36 -2.34 -0.21; Si -1.13 -1.51 -2.87"}, "cell 2": {"from_its_crystal_eV": 4.35, "charge_correction_in_that_eV": 1.71, "film's_bonds_changed": "none", "neighbours_Å": "O 1.97, O 2.00, O 2.17", "guest's_Bader_charge_e": 1.46, "cell's_moment_μB": 1.0, "guest's_Hirshfeld_moment_μB": 0.67, "highest_filled_level": {"over_the_film's_valence_edge_eV": -1.68, "share_on_the_guest": 0.49}, "lowest_empty_level": {"over_the_film's_valence_edge_eV": 0.11, "share_on_the_guest": 0.62}, "atoms_within_3.6_Å_of_the_guest_xyz": "O -1.62 0.64 0.90; O 0.75 -0.52 1.77; O 0.39 -2.13 0.02; O -2.18 0.62 -1.32; B -2.60 0.94 -0.08; Si 1.16 -2.14 1.48; B -1.95 0.69 2.34; B 1.35 0.24 2.84; O 2.42 2.17 0.27; O -2.58 -2.03 0.88; O 1.56 1.54 2.62; Si -0.21 -3.32 -1.03"}}}, "+3": {"mean_from_its_crystal_eV": {"r²SCAN": 7.63, "r²SCAN+rVV10": 7.34, "PBEsol": 7.38}, "mean_from_the_free_atom_eV": {"r²SCAN": 4.8, "r²SCAN+rVV10": 4.31, "PBEsol": 4.32, "HSE06": 4.15, "DD-PBE0": 2.96}, "r²SCAN_lowest_sites": {"cell 1": {"from_its_crystal_eV": 7.51, "charge_correction_in_that_eV": 3.76, "film's_bonds_changed": "none", "neighbours_Å": "O 1.89, O 1.93, O 1.95, O 2.03, O 2.06", "guest's_Bader_charge_e": 2.03, "cell's_moment_μB": 0, "lowest_empty_level": {"over_the_film's_valence_edge_eV": 1.35, "share_on_the_guest": 0.38}, "atoms_within_3.6_Å_of_the_guest_xyz": "O -0.08 0.18 -1.88; O 1.28 1.21 0.80; O -1.05 -1.51 0.64; O -1.12 1.30 1.09; O 0.98 -1.79 -0.27; B -0.14 -2.51 0.19; Si 0.20 1.85 1.96; O -2.48 -0.38 -1.10; O 2.36 0.98 -1.45; Si 1.52 0.14 -2.53; B -1.94 2.22 0.29; O -1.38 2.50 -0.90; Si -1.71 -0.04 -2.50; Si -2.73 -1.38 0.17; Si 2.43 2.01 -0.22; B 1.74 -2.29 -1.42; O 1.95 -1.40 -2.40; O 0.37 1.07 3.33"}, "cell 2": {"from_its_crystal_eV": 7.76, "charge_correction_in_that_eV": 3.88, "film's_bonds_changed": "none", "neighbours_Å": "O 1.90, O 1.92, O 1.94, O 1.95, O 2.36", "guest's_Bader_charge_e": 2.03, "cell's_moment_μB": 0, "lowest_empty_level": {"over_the_film's_valence_edge_eV": 1.09, "share_on_the_guest": 0.39}, "atoms_within_3.6_Å_of_the_guest_xyz": "O -1.24 -1.42 0.28; O -0.33 1.53 -1.11; O 0.65 0.49 1.76; O 1.49 -0.96 -0.83; O -0.26 -0.65 -2.25; O -1.85 0.43 1.78; B 1.05 -1.12 -2.19; B 2.35 -1.54 0.21; Si -0.47 0.91 -2.73; Si -2.66 -0.76 1.02; Si -0.68 0.94 2.79; B -1.26 -2.81 -0.20; O 2.87 -0.59 1.02; O 1.55 2.79 0.06; Si 2.37 0.45 2.16; Si 0.31 3.14 -0.86; O -0.10 -3.46 -0.27; O -3.52 -0.21 -0.20"}}}}, "run_times": ["the guest's starting places, by geometry alone, 2 runs: 37 to 39 s each on 4 vCPUs (Intel Xeon).", "relaxations with a learned potential, and not DFT, 16 runs (111 atoms): 6 to 30 s each on one shared H100.", "relaxations at each charge, in r²SCAN at the searches' cutoff, in our DFT code, 2 runs (111 atoms): 3,936 to 4,244 s each on 8 vCPUs (AMD EPYC 9755).", "single points in r²SCAN, then r²SCAN+rVV10, then PBEsol, with the search for lower states, in our DFT code, 10 runs (110 to 111 atoms): 58 to 253 s each on 8 vCPUs (AMD EPYC, Intel Xeon).", "single points in HSE06, then DD-PBE0, with the search for lower states, in our DFT code, 2 runs (110 atoms): 16 to 19 s each on one H200.", "single points in HSE06, then DD-PBE0, with the search for lower states, in our DFT code, 8 runs (111 atoms): 16 to 42 s each on one H100.", "relaxations of the film with the guest taken out, in r²SCAN at the searches' cutoff, in our DFT code, 2 runs (110 atoms): 369 to 447 s each on 4 vCPUs (Intel Xeon).", "the free atom in r²SCAN, in our DFT code (1 atoms): 166 s on 8 vCPUs (AMD EPYC).", "the free atom in r²SCAN+rVV10, in our DFT code (1 atoms): 173 s on 8 vCPUs (AMD EPYC).", "the free atom in PBEsol, in our DFT code (1 atoms): 154 s on 8 vCPUs (AMD EPYC).", "the free atom in HSE06, in our DFT code (1 atoms): 164 s on 8 vCPUs (AMD EPYC).", "the free atom in DD-PBE0, in our DFT code (1 atoms): 377 s on 8 vCPUs (AMD EPYC).", "the guest's own crystal, relaxed in r²SCAN, in our DFT code (4 atoms): 36 s on 8 vCPUs (AMD EPYC).", "the guest's own crystal, relaxed in r²SCAN+rVV10, in our DFT code (4 atoms): 31 s on 8 vCPUs (AMD EPYC).", "the guest's own crystal, relaxed in PBEsol, in our DFT code (4 atoms): 22 s on 8 vCPUs (AMD EPYC)."]}